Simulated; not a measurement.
{"formula": "Sr2FeHfO6", "space_group": "C2/m", "property": "band gap", "method": {"name": "HSE06, without phonons or spin–orbit coupling", "program": "dft", "known_error": "In our tests on 44 magnetic insulators of 3d metals, HSE06 missed the measured gap, mostly an edge of absorption, by 0.7 eV on average, and was usually too wide."}, "notes": ["Whether the gap is direct is judged in the zone of the magnetic cell, which is twice as large as the crystal's primitive cell and folds its bands.", "HSE06 can hold up moments and open a false gap in a compound that is really a metal, as many with one d electron or a mixed valence are.", "The remaining notes are on the crystal's structure and ground state.", "r²SCAN+U can choose the wrong magnetic order, or give one to a crystal that really has none."], "caution": "The crystal's structure or ground state is in some doubt; see the notes after the results.", "structure": {"cell": {"a": 9.769, "b": 5.612, "c": 9.728, "beta": 109.34}, "sites": [["Sr", "4i", 0.122, 0, 0.3776], ["Sr", "4i", 0.3752, 0, 0.1301], ["Fe", "2a", 0, 0, 0], ["Fe", "2d", 0, 0.5, 0.5], ["Hf", "4i", 0.2537, 0, 0.7529], ["O", "4i", 0.1558, 0, 0.9037], ["O", "4i", 0.3672, 0, 0.6022], ["O", "8j", 0.1019, 0.2384, 0.1336], ["O", "8j", 0.117, 0.2529, 0.6325]], "relaxed_in": "r²SCAN+U (U = 2.5 eV on Fe)", "starting_structure": "a calculated one from the Materials Project"}, "values": {"band_gap_eV": 0.98, "gap_type": "direct", "least_direct_gap_eV": 0.98, "sizes_of_the_largest_moments_within_atomic_spheres_μB": {"Fe": 3.41}}, "ground_state": {"method": "r²SCAN+U", "program": "dft", "energy_above_hull_meV_per_atom": 49, "band_gap_eV": 0.0, "band_gap_with_spin_orbit_eV": 0.0, "magnetic_order": "antiferromagnetic"}, "notes_on_the_results": {"notes": ["The structure was relaxed as a metal's, since r²SCAN+U leaves it no gap.", "The remaining notes are on the crystal's structure and ground state.", "The crystal comes out as a metal with its U, which suits insulators: a U favours moments, and an order of charges or orbitals that would open a gap can be missed."]}, "run_times": {"this_property": ["HSE06 single point with band energies, 4 runs (40 atoms, 30 k-points, spin-polarised): from 1.9 min (bands at 15 k-points) to 3.2 min (bands at 13 k-points) on 32 vCPUs, summing to 9.7 min.", "PBEsol+U single point, 6 runs (40 atoms, 9 k-points, spin-polarised): 14 to 19 s each on 4 vCPUs (AMD EPYC), summing to 1.7 min.", "PBEsol+U search for the lowest filling of the orbitals (40 atoms, 9 k-points, spin-polarised, light settings): 17 s on 4 vCPUs (AMD EPYC).", "Together these used 5.3 vCPU-hours."]}}